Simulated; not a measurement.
{"formula": "GdNiCuSi2", "space_group": "I-4m2", "property": "relaxed structure and formation energy", "method": {"name": "r²SCAN", "program": "dft", "known_error": "On alloys and other crystals with few anions or none in our tests, it missed measured formation enthalpies by 0.05 eV per atom and volumes by 1.5% on average. Its competing phases and elements may have used any of our builds. Put on one zero, their energies agreed within 0.13 meV per atom in nine of ten, but about one magnetic run in fifty ended in another state."}, "notes": ["A learned potential took the relaxation's first steps, and DFT finished it. No distortion of lower symmetry was looked for, except any that an order of spins or orbitals brings, so the crystal may be unstable against one.", "The hull is built from a list of measured and predicted phases of these elements, in the same method. Most of those were relaxed by a learned potential and then loosely by DFT, which in a few left the potential's cell as it was.", "In our tests the cohesive energies of 22 transition metals missed by 0.4 eV per atom on average, and a compound carries its elements' errors in proportion.", "The states at the Fermi level are averaged over about 0.1 eV.", "Our list of phases has no other structure of this formula, so none was compared.", "r²SCAN can choose the wrong magnetic order in a metal."], "structure": {"cell": {"a": 3.982, "c": 9.685}, "sites": [["Gd", "2a", 0, 0, 0], ["Ni", "2c", 0, 0.5, 0.25], ["Cu", "2d", 0, 0.5, 0.75], ["Si", "4e", 0, 0, 0.3759]], "relaxed_in": "r²SCAN", "before_relaxation": {"source": "a calculated one from the Open Quantum Materials Database", "space_group": "I-4m2", "cell": {"a": 3.994, "c": 9.688}, "sites": [["Gd", "2a", 0, 0, 0], ["Ni", "2c", 0, 0.5, 0.25], ["Cu", "2d", 0, 0.5, 0.75], ["Si", "4e", 0, 0, 0.3769]]}}, "values": {"formation_energy_eV_per_atom": -0.719, "energy_above_hull_meV_per_atom": 6, "cohesive_energy_eV_per_atom": 5.1, "band_gap_eV": 0.0, "states_at_fermi_level_per_eV_per_atom": 0.34, "unenhanced_sommerfeld_coefficient_mJ_per_K2_per_mol_of_atoms": 0.8, "density_g_per_cm3": 7.26, "volume_Å3_per_atom": 15.36, "magnetic_order": "antiferromagnetic", "kind_of_order_is_decided_in_this_method": true, "net_moment_μB_per_formula_unit": 0.0, "dimensions_of_bonding": 3, "is_polar": false, "nearest_neighbours_Å": {"Cu–Si": 2.33, "Ni–Si": 2.33, "Gd–Si": 3.06}, "neighbours": {"Gd": "8 Si at 3.06 Å, 4 Ni at 3.13 Å and 4 Cu at 3.13 Å [2 more Si at 3.64 Å]", "Ni": "4 Si at 2.33 Å, 4 Cu at 2.82 Å and 4 Gd at 3.13 Å", "Cu": "4 Si at 2.33 Å, 4 Ni at 2.82 Å and 4 Gd at 3.13 Å", "Si": "2 Ni at 2.33 Å, 2 Cu at 2.33 Å, 1 Si at 2.40 Å and 4 Gd at 3.06 Å [1 more Gd at 3.64 Å]"}, "shortest_distances_of_other_pairs_Å": {"Gd–Gd": 3.98, "Ni–Ni": 3.98, "Cu–Cu": 3.98}, "lowest_mixture_of_other_formulas": [{"formula": "Gd2NiCu3Si4", "space_group": "P-4m2", "share_of_atoms": 0.667, "formation_energy_eV_per_atom": -0.669, "structure_is_by_analogy": true}, {"formula": "GdNi2Si2", "space_group": "I4/mmm", "share_of_atoms": 0.333, "formation_energy_eV_per_atom": -0.838, "structure_is_from": "the Materials Project"}], "energy_above_that_mixture_meV_per_atom": 6}, "notes_on_the_results": {"notes": ["The formation energy is relative to ferromagnetic hcp Gd, ferromagnetic fcc Ni, fcc Cu and diamond Si.", "The relaxed crystal is itself among the listed phases, one built by analogy with a form of CeNiCuSi₂."]}, "run_times": {"relaxation_and_ground_state": ["The learned potential PET-OMat, first guess at the structure, which DFT may not use (5 atoms): 10 s on 4 vCPUs (AMD EPYC).", "r²SCAN single point, 7 runs (spin-polarised): from 9 s (5 atoms, 128 k-points) to 67 s (10 atoms, 256 k-points, light settings) on 4 vCPUs (Intel Xeon), summing to 4.2 min.", "r²SCAN single point, 2 runs (10 atoms, spin-polarised): 12 s (256 k-points, light settings) and 45 s (600 k-points) on 16 vCPUs (Intel Xeon).", "r²SCAN relaxation (5 atoms, 512 k-points, spin-polarised, 6 steps): 31 s on 4 vCPUs (Intel Xeon).", "r²SCAN relaxation (5 atoms, 1,200 k-points, spin-polarised, 5 steps): 16 s on 16 vCPUs (Intel Xeon).", "r²SCAN single point with band energies (10 atoms, 600 k-points, bands at 156 k-points, spin-polarised): 14 s on 16 vCPUs (AMD EPYC).", "Together these used 43 vCPU-minutes."]}}